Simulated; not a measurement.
{"formula": "SnO(SeO3)", "space_group": "Ima2", "property": "spin–orbit splittings at the band edges", "method": {"name": "r²SCAN with spin–orbit coupling", "program": "dft", "known_error": "In our tests on 11 semiconductors with no atom heavier than tellurium, r²SCAN's split-off energies were typically 5% under the measured ones (in Carrier and Wei, arXiv:cond-mat/0403409), while its gaps are usually too narrow, and its spin splittings have had only one test against measurement (Sakano et al., arXiv:1205.3005)."}, "notes": ["The bands, and so the gap, were made self-consistent with spin–orbit coupling, with no atom moved.", "Coordinates of k are in the reciprocal axes of the conventional cell.", "The remaining notes are on the crystal's structure and ground state.", "The gap in r²SCAN is typically 20 to 30% too narrow, by our tests."], "values": {"r²SCAN_gap_without_the_coupling_eV": 2.83, "r²SCAN_gap_with_the_coupling_eV": 2.83, "valence_top_at": "near k = (0.44, 0.5, 0.5)", "conduction_bottom_at": "near k = (0, 0.92, 0)", "valence_spin_splitting_meV": 2, "conduction_spin_splitting_meV": 13, "conduction_spin_splitting_coefficient_α_eV_Å": 0.16}, "structure": {"cell": {"a": 6.572, "b": 13.379, "c": 3.964}, "sites": [["Sn", "4b", 0.25, 0.1523, 0], ["Se", "4b", 0.25, 0.6145, 0.3028], ["O", "4b", 0.25, 0.0117, 0.7838], ["O", "4b", 0.25, 0.1911, 0.5015], ["O", "8c", 0.0583, 0.6394, 0.5833]], "relaxed_in": "r²SCAN", "starting_structure": "a calculated one from the Open Quantum Materials Database"}, "ground_state": {"method": "r²SCAN", "program": "dft", "energy_above_hull_meV_per_atom": 72, "magnetic_order": "none"}, "notes_on_the_results": {"notes": ["Without the coupling, neither edge is a threefold level that lies clear of the other bands, so no split-off energy is given.", "Spins at the valence edge: the band's two branches lie 2.0 meV apart. The edge is a valley away from the k-points at which time reversal makes them meet, so it has no linear coefficient. Of such points the band comes nearest to the edge at the zone-boundary point k = (0.5, 0, 0.5), 16 meV lower, near which its branches part by 2αk, with α of 0.19 eV Å roughly along [0 0 1] and next to nothing across it.", "Spins at the conduction edge: the band's two branches lie 13 meV apart. The edge lies 0.039 Å⁻¹ from the zone-boundary point k = (0, 1, 0), where time reversal makes them meet, and 1.3 meV lower than the band there. Near that point they part by 2αk, with a linear coefficient α of 0.16 eV Å along [0 1 0], 0.09 along [1 0 0], and next to nothing at right angles to both. The spins turn the opposite way to k as k goes round the point, in Dresselhaus's pattern. Their component along any one axis makes up at most 78% of their squared length, with each direction of k weighted by its splitting squared. Rashba's pattern makes up 8% of the spins' squared length, with the same weights."]}, "run_times": {"this_property": ["r²SCAN+SOC single point with band energies (12 atoms, 48 k-points, with a search for the band edges over many further k-points): 23 s on 16 vCPUs (AMD EPYC)."]}}